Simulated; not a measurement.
{"material": "amorphous SiO₂", "defect": "B in place of Si", "method": "These results are calculated by density functional theory, in the hybrid HSE06 unless a key names another functional. The film is modelled by 6 periodic cells, with no surface, which were chosen from 12 for a low energy, a wide gap and few dangling bonds. First the learned potential PET-MAD-S 1.6 quenched them from the melt at about 80 K/ps, with springs to keep hot anions from pairing. r²SCAN then aged each by keeping whichever of over 100 local disturbances lowered it, and r²SCAN+rVV10 relaxed it to zero stress. Plain r²SCAN then relaxed its atoms once more. Each site is a random Si atom of a cell. The film only relaxes about the defect, and isn't melted or annealed with it, so an impurity that was there during growth may be bonded otherwise. Our plane-wave PAW DFT code relaxed each charge at fixed volume and spin, first in r²SCAN (500 eV) from distorted starts and from the neighbouring charges' structures, and then in HSE06 (450 eV) from the best of those, at the k-point (¼, ¼, ¼), with Γ too for the band edges. Spin–orbit coupling and zero-point motion are left out. Charged cells have Kumagai and Oba's correction, and vertical levels that of Gake et al., both in our own code, with the film's dielectric constants from perturbation theory in r²SCAN, at Γ in one to three of its cells.", "known_error": "In our tests, mostly on vacancies, H and main-group guests in oxides and nitrides, a site's thermodynamic level in HSE06 moved by 0.05 eV in VASP at the same structures (root mean square), by 0.2 in a cell four times as large, and by 0.2 with 60% more starts, which moved a mean of six sites by 0.1. Most hardly moved, and a few by 1 eV or more. Those starts moved HSE06's vertical levels by 0.4 eV, and formation energies in both HSE06 and r²SCAN by 0.2, apart from two sites in Si₃N₄. Where we compared them, HSE06's gaps of such cells lay from about 1.5 eV under measured ones (SiO₂ and AlN) to about 1 over (Nb₂O₅), so whether a level near an edge is in a real film's gap isn't settled.", "check_against_measurements": "In HSE06, eleven vertical levels in amorphous oxides were 0.9 eV from measured absorption, photoemission and detrapping energies (root mean square), which misses our bar of 0.6, though an absorption also has the attraction that these leave out. The error in a change was 1.2 eV, against 2.1 for predicting none. HSE06's thermodynamic levels in two silicate glasses failed against redox potentials in melts: under 80% of pairs were in order, and changes were worse than predicting none. A melt compensates each charge and these cells don't, and the errors follow the defect's charge, by about 1 eV for each unit.", "warnings": ["Some of these results are doubtful; see the notes after them."], "definitions": "A level is the Fermi level at which two relaxed charges are equal in energy, whatever barrier lies between them. A vertical level keeps the atoms of its first charge, and has no attraction between electron and hole. Each method's edges are its own highest filled and lowest empty levels of the same cell with nothing added. They can be tail states, and they and the film's own traps can lie on the miscoordinated atoms that a fast quench leaves. U is the level at which a charge gains an electron less that at which it loses one. It is given only at sites where every carrier is on or beside the defect, and the spin on the B changes in both steps with no bond between anions made or broken, so its mean needn't be the difference of the mean levels. A carrier counts as spread if under about half of it lies in a sphere of 15 atoms' volume. So small a cell can't hold a shallow, hydrogen-like state. A state with no unpaired electron is spin-restricted. Each method has its own state of each charge, which is the lowest that it found, except that one with a spread carrier has to be 0.7 eV lower to count, and one with a carrier trapped elsewhere 0.5 eV. Charges that weren't tried can be lower, as the film itself can trap further carriers. A bond is any contact within 0.45 Å of the covalent radii's sum that no third atom bridges at over 80°. Formation energies have the Fermi level at the method's own valence edge, and exchange atoms with α-rhombohedral B and Si. They leave out what the glass itself gained, where undoing the defect shows a gain. If the B held all the change, its formal valence would be the charge plus 4. An atom's spin or share is that in its Voronoi cell.", "charges_tried": ["0", "−1"], "site": "2 of 6", "place_angstrom": [0.06, 3.68, 2.53], "bonds_of_the_Si_that_was_there_in_r2scan": "O at 1.60, O at 1.61, O at 1.61, O at 1.64 Å", "the_host_cells_atoms_by_number_of_bonds_in_r2scan": {"O": {"2": 72}, "Si": {"4": 36}}, "structure_before_relaxing_made_from_the_r2scan_host": {"lattice_angstrom": [[11.727, 0.015, -0.007], [0.015, 11.403, 0.171], [-0.007, 0.171, 11.573]], "positions_angstrom": {"O1": [3.82, 2.45, 1.67], "O2": [4.86, 1.62, 11.24], "O3": [5.85, 9.45, 1.54], "O4": [7.17, 10.68, 3.38], "O5": [0.85, 3.22, 7.81], "O6": [8.36, 8.76, 2.03], "O7": [6.43, 3.31, 5.99], "O8": [9.11, 4.17, 11.43], "O9": [11.18, 3.27, 10.03], "O10": [3.22, 9.47, 1.35], "O11": [8.32, 3.77, 4.19], "O12": [1.16, 5.36, 11.24], "O13": [7.91, 1.78, 7.53], "O14": [8.79, 6.46, 0.84], "O15": [11.63, 5.28, 2.88], "O16": [5.78, 6.83, 11.23], "O17": [3.09, 5.37, 9.44], "O18": [7.32, 2.04, 10.7], "O19": [3.64, 5.29, 0.4], "O20": [8.17, 5.28, 6.36], "O21": [9.35, 11.15, 6.89], "O22": [2.46, 0.52, 0.26], "O23": [4.16, 6.84, 4.23], "O24": [1.59, 3.27, 2.78], "O25": [9.71, 1.6, 11.51], "O26": [4.35, 0.02, 2.32], "O27": [10.11, 4.2, 7.78], "O28": [1.82, 3.36, 5.32], "O29": [9.74, 2.1, 5.67], "O30": [3.39, 2.97, 7.4], "O31": [10.5, 1.63, 8.13], "O32": [2.71, 7.66, 7.98], "O33": [7.91, 6.12, 9.99], "O34": [2.26, 5.29, 6.94], "O35": [10.15, 9.5, 11.03], "O36": [11.37, 3.28, 1.02], "O37": [10.45, 6.17, 10.46], "O38": [9.48, 6.71, 3.33], "O39": [6.07, 1.78, 3.05], "O40": [0.41, 8.67, 6.94], "O41": [2.91, 10.07, 10.35], "O42": [8.49, 11.21, 10.05], "O43": [2.39, 10.21, 7.74], "O44": [5.48, 5.63, 2.1], "O45": [10.49, 5.0, 5.21], "O46": [3.56, 0.79, 8.89], "O47": [9.61, 8.83, 5.98], "O48": [8.69, 1.38, 3.32], "O49": [3.83, 4.37, 3.79], "O50": [10.86, 8.05, 1.54], "O51": [5.88, 4.16, 11.47], "O52": [2.65, 8.63, 5.55], "O53": [0.72, 6.24, 8.84], "O54": [0.58, 7.9, 10.9], "O55": [0.8, 9.96, 0.5], "O56": [4.88, 9.89, 8.46], "O57": [7.2, 9.56, 7.13], "O58": [11.51, 7.32, 4.8], "O59": [6.25, 5.4, 4.52], "O60": [7.83, 11.16, 0.94], "O61": [7.63, 8.71, 10.56], "O62": [7.03, 0.81, 5.27], "O63": [10.34, 6.71, 7.13], "O64": [10.8, 2.86, 3.47], "O65": [5.33, 1.24, 7.14], "O66": [3.54, 1.84, 4.09], "O67": [5.32, 2.93, 9.14], "O68": [4.46, 9.29, 3.81], "O69": [5.12, 8.33, 6.26], "O70": [9.31, 9.15, 8.58], "O71": [6.15, 7.63, 8.66], "O72": [2.7, 3.19, 10.94], "Si73": [8.33, 0.85, 11.11], "Si74": [0.28, 6.41, 10.38], "Si75": [5.88, 2.74, 10.65], "Si76": [4.47, 9.85, 2.3], "Si77": [10.8, 6.07, 4.03], "Si78": [5.82, 8.86, 7.63], "Si79": [11.47, 8.79, 0.22], "Si80": [9.37, 1.3, 7.03], "Si81": [6.67, 1.8, 6.49], "Si82": [3.46, 10.57, 8.91], "Si83": [10.33, 3.1, 11.4], "Si84": [8.88, 9.63, 10.06], "Si85": [6.84, 7.34, 10.1], "Si86": [11.11, 3.1, 8.43], "Si87": [3.4, 1.83, 0.23], "Si88": [8.82, 9.66, 7.13], "Si89": [2.02, 8.8, 7.04], "Si90": [7.33, 9.98, 1.93], "Si91": [4.92, 5.55, 3.63], "Si92": [2.36, 10.31, 0.25], "Si93": [4.12, 8.26, 4.99], "Si94": [10.93, 7.91, 6.2], "Si95": [4.49, 1.52, 2.82], "Si96": [7.23, 0.81, 3.68], "Si97": [7.3, 4.45, 5.26], "Si98": [9.41, 2.56, 4.17], "Si99": [9.04, 5.75, 11.09], "Si100": [2.69, 3.24, 3.97], "Si101": [2.24, 6.15, 8.3], "Si102": [2.64, 4.81, 10.9], "Si103": [4.38, 2.0, 8.19], "Si104": [9.36, 7.51, 1.93], "Si105": [5.25, 5.38, 0.51], "Si106": [9.77, 5.28, 6.65], "Si107": [2.07, 3.68, 6.87], "B108": [0.06, 3.68, 2.53]}}, "gap_in_hse06_ev": 7.51, "gap_in_r2scan_ev": 6.36, "levels": [{"charges": "0/−1", "above_valence_edge_in_hse06_ev": 2.28, "below_conduction_edge_in_hse06_ev": 5.23, "above_valence_edge_in_r2scan_ev": 1.38, "notes_on_hse06": ["Here the spin changes on the atoms beside the B, and hardly on the B itself."]}], "vertical_levels": [{"from_charge": "0", "to_charge": "−1", "above_valence_edge_in_hse06_ev": 5.04, "below_conduction_edge_in_hse06_ev": 2.47}, {"from_charge": "−1", "to_charge": "0", "above_valence_edge_in_hse06_ev": 0.84, "below_conduction_edge_in_hse06_ev": 6.67}], "states_in_hse06": [{"charge": "0", "unpaired_electrons": 1, "carriers": "on or beside the defect", "lowest_of_the_charges_tried_at_fermi_levels": "below 2.28 eV", "formation_energy_in_r2scan_ev": 4.53, "bonds_of_the_added_B": "O at 1.36, O at 1.38, O at 1.38 Å", "atoms_with_most_spin": [{"atom": "O36", "spin": 0.91, "from_the_added_atom_angstrom": 2.5, "bonds": "Si at 1.65 Å"}], "other_minima": [{"uncorrected_energy_over_this_in_hse06_ev": 0.39, "unpaired_electrons": 1}], "unpaired_electrons_tried_in_either_method": [1], "starts": {"HSE06": 4, "r²SCAN": 9}, "largest_force_ev_per_angstrom": 0.018, "relaxed_positions_of_atoms_that_moved_over_0.15_angstrom": {"O1": [3.67, 2.42, 1.72], "O5": [0.98, 3.29, 7.89], "O9": [11.1, 3.14, 9.92], "O13": [8.14, 1.97, 7.31], "O15": [11.91, 5.26, 3.11], "O24": [1.44, 3.25, 2.98], "O25": [9.63, 1.46, 11.4], "O29": [9.96, 2.02, 5.37], "O31": [10.7, 1.6, 7.83], "O34": [2.45, 5.29, 7.02], "O36": [11.51, 2.92, 0.8], "O38": [9.62, 6.66, 3.27], "O42": [8.32, 11.15, 9.98], "O48": [8.69, 1.55, 3.09], "O54": [0.48, 7.9, 10.79], "O62": [7.11, 0.97, 5.15], "O64": [10.78, 3.15, 3.15], "O65": [5.56, 1.25, 7.2], "Si73": [8.22, 0.76, 11.07], "Si80": [9.53, 1.33, 6.76], "Si81": [6.79, 1.9, 6.42], "Si83": [10.28, 2.93, 11.28], "Si96": [7.27, 0.92, 3.56], "Si98": [9.48, 2.68, 3.97], "Si107": [2.21, 3.69, 6.93], "B108": [0.22, 3.86, 3.07]}}, {"charge": "−1", "unpaired_electrons": 0, "lowest_of_the_charges_tried_at_fermi_levels": "above 2.28 eV", "formation_energy_in_r2scan_ev": 5.92, "correction_included_in_hse06_ev": 0.48, "bonds_of_the_added_B": "O at 1.45, O at 1.47, O at 1.48, O at 1.50 Å", "unpaired_electrons_tried_in_either_method": [0], "starts": {"HSE06": 1, "r²SCAN": 8}, "largest_force_ev_per_angstrom": 0.031, "relaxed_positions_of_atoms_that_moved_over_0.15_angstrom": {"O15": [11.56, 5.13, 2.83], "O24": [1.37, 3.28, 2.8], "O49": [3.68, 4.37, 3.75], "O66": [3.37, 1.87, 4.08], "Si100": [2.48, 3.26, 3.93]}}], "notes_on_the_results": {"warnings": ["HSE06 often shares a hole between two O in silica, as at five of our six sites of Al there, where spin resonance finds it on one."]}}